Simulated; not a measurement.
{"formula": "Ba2EuSbO6", "space_group": "Fm-3m", "property": "relaxed structure and ground state", "method": {"name": "r²SCAN", "program": "dft", "spin_orbit_shift_from": {"band gap": "r²SCAN+SOC", "formation energy": "r²SCAN+SOC"}, "in_general": "The crystal is relaxed with density functional theory in a plane-wave PAW code, using r²SCAN, a meta-GGA functional, with spin. DFT starts from a learned potential's guess (PET-MAD or PET-OMat) where that lies near the starting structure, and from the starting structure too where the guess goes far. A few collinear magnetic orders are tried wherever a moment survives, and the relaxation keeps the starting symmetry unless such an order lowers it. All this is at 0 K, for perfectly ordered crystals, without zero-point energy, spin–orbit coupling, a Hubbard U or long-range dispersion forces.", "caveats": ["r²SCAN puts Eu's filled 4f levels too high, which narrows the gap of a compound of divalent Eu or closes it, and its volume can be 5% too small. It also binds trivalent Eu too weakly, by about 0.6 eV for each Eu atom beyond its usual error, in our test against measurement."]}, "notes": ["r²SCAN puts Eu's filled 4f levels too high, which narrows the gap of a compound of divalent Eu or closes it, and its volume can be 5% too small. It also binds trivalent Eu too weakly, by about 0.6 eV for each Eu atom beyond its usual error, in our test against measurement."], "caution": "Some of these results are doubtful; see the notes after them.", "values": {"volume_Å3_per_atom": 15.43, "density_g_per_cm3": 6.93, "formation_energy_eV_per_atom": -2.743, "cohesive_energy_eV_per_atom": 5.33, "band_gap_eV": 0.43, "least_direct_gap_eV": 0.52, "formation_energy_with_spin_orbit_eV_per_atom": -2.747, "band_gap_with_spin_orbit_eV": 0.41, "magnetic_order": "ferromagnetic", "net_spin_moment_μB_per_formula_unit": 6.0, "largest_atomic_spin_moment_μB": 5.9}, "structure": {"cell": {"a": 8.514}, "sites": [["Ba", "8c", 0.25, 0.25, 0.25], ["Eu", "4a", 0, 0, 0], ["Sb", "4b", 0.5, 0.5, 0.5], ["O", "24e", 0.2663, 0, 0]], "relaxed_in": "r²SCAN", "starting_structure": "a measured one from the Crystallography Open Database", "before_relaxation": {"space_group": "Fm-3m", "cell": {"a": 8.489}, "sites": [["Ba", "8c", 0.25, 0.25, 0.25], ["Eu", "4a", 0, 0, 0], ["Sb", "4b", 0.5, 0.5, 0.5], ["O", "24e", 0.265, 0, 0]]}}, "measured": ["Measured at an unlisted temperature: a = 8.489 Å (Zeitschrift für anorganische und allgemeine Chemie 510, 194, 1984; COD 1535913). The relaxed volume is 0.9% larger. In the measured cell, the relaxed fractional coordinates put every atom within 0.02 Å of its measured place."], "notes_on_the_results": {"notes": ["Relaxed Ba₂EuSbO₆: space group Fm-3m, 10 atoms in the primitive cell, 15.43 Å³ per atom, 6.93 g/cm³", "Neighbours: Ba has 12 O at 3.01 Å [BaO₁₂ cuboctahedron]. Eu has 6 O at 2.27 Å [EuO₆ octahedron]. Sb has 6 O at 1.99 Å [SbO₆ octahedron]. O has 1 Sb at 1.99 Å, 1 Eu at 2.27 Å and 4 Ba at 3.01 Å. The shortest Ba–Eu distance is 3.69 Å and Ba–Sb 3.69 Å.", "Formation energy: −2.743 eV per atom, from bcc Ba (space group Im-3m), distorted bcc Eu (space group Cmme, antiferromagnetic in r²SCAN), rhombohedral Sb (space group R-3m) and O₂ molecules.", "A moment of about 6 μB marks Eu as trivalent, or nearly so. The real trivalent ion has no moment in its ground state, since its orbital moment, which is left out here, cancels its spin. r²SCAN also puts its one empty majority-spin 4f level at or just above the Fermi level, which closes any real gap or makes it far too narrow.", "Magnetism: undecided, since the lowest states are too close to rank with confidence. One has opposed spins and no net moment, and the results here are for another, which is ferromagnetic, with a net moment of 6.00 μB per formula unit (μ₀M = 0.453 T). The moments within atomic spheres, whose radii are about 0.4 of each atom's shortest bond and so grow with it, are Eu 5.90 μB.", "This is the lowest state found from 11 collinear starts. On one structure close to the final one, rougher runs with fewer k-points give the states these energies in meV per Eu, by the share of Eu–Eu pairs that are opposed: parallel, 0; 1/3 at 6.01 Å, +0.2; 2/3 at 6.01 Å, +1.1; all at 6.01 Å, +170. With each relaxed and with the full k-points, the best other state lies 0.2 meV per Eu higher. The gap depends on the order: in r²SCAN and on the same k-points, the other state, with opposed spins and no net moment, has a gap that is 0.15 eV wider. In the list, the state at +170 is a metal.", "The starting symmetry leaves electrons in a partly filled degenerate level, so strains that split it were tried too, and led to this state.", "Parallel spins gain 244 meV per Eu on leaving the crystal's symmetry, under which the electrons share a degenerate level's orbitals equally. That comes from filling some of those orbitals rather than others, together with the distortion, and mostly from the filling if the atoms hardly move.", "Spin–orbit coupling, which is left out here, splits an f shell's levels by itself, so the real crystal may have no such gain and no such distortion.", "That distortion strains the crystal by up to 0.3%, which is averaged out in the structure above.", "Band gap (r²SCAN): 0.43 eV, indirect. Both edges belong to the majority spin. The least direct gap within one spin is 0.52 eV, at L.", "Band gap in r²SCAN, with spin–orbit coupling: 0.41 eV, against 0.43 eV without it.", "Spin moments in μB with the coupling (and without it, on the same k-mesh), started from the ground state's own along c: Eu 5.87 (5.90), net 5.97 (6.00) per formula unit. Orbital moments aren't counted.", "In r²SCAN the coupling lowers the formation energy by 0.004 eV per atom, to −2.747."], "on_the_method": {"caveats": ["A moment of about 6 μB marks Eu as trivalent, or nearly so. The real trivalent ion has no moment in its ground state, since its orbital moment, which is left out here, cancels its spin. r²SCAN also puts its one empty majority-spin 4f level at or just above the Fermi level, which closes any real gap or makes it far too narrow."]}}, "run_times": {"this_calculation": ["r²SCAN single point, 11 runs (spin-polarised): from 7 s (10 atoms, 4×4×4 k-mesh, light settings) to 63 s (20 atoms, 64 k-points, light settings) on 4 vCPUs (AMD EPYC), summing to 4.2 min.", "r²SCAN single point (20 atoms, 256 k-points, spin-polarised): 46 s on 16 vCPUs (AMD EPYC).", "r²SCAN relaxation, 2 runs (spin-polarised): 19 s (10 atoms, 6×6×6 k-mesh, 4 steps) and 47 s (20 atoms, 108 k-points, 5 steps) on 16 vCPUs.", "r²SCAN single point, 6 runs (spin-polarised): from 7 s (10 atoms, 4×4×4 k-mesh, light settings) to 17 s (20 atoms, 32 k-points, light settings) on 4 vCPUs (AMD EPYC), summing to 69 s.", "r²SCAN single point (20 atoms, 108 k-points, spin-polarised): 9 s on 16 vCPUs (AMD EPYC).", "r²SCAN relaxation (10 atoms, 5×5×5 k-mesh, spin-polarised, 6 steps): 22 s on 16 vCPUs (Intel Xeon).", "r²SCAN single point with band energies (10 atoms, 6×6×6 k-mesh, bands at 102 k-points, spin-polarised): 10 s on 16 vCPUs (AMD EPYC).", "r²SCAN single point with band energies, 2 runs (10 atoms, 6×6×6 k-mesh, spin-polarised): 12 s (bands at 7 k-points) and 15 s (bands at 27 k-points) on 4 vCPUs (AMD EPYC).", "r²SCAN+SOC single point with band energies (10 atoms, 4×4×4 k-mesh, bands at 16 k-points): 2.1 min on 16 vCPUs (AMD EPYC).", "Together these used 98 vCPU-minutes."]}}